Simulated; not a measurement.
{"formula": "CuInW2O8", "space_group": "C2/c", "property": "point defect", "of": {"defect": "In vacancy"}, "method": {"name": "HSE06 supercell at one k-point, with the atoms held where r²SCAN left them after a search in PBEsol, and corrected for its size", "program": "VASP 6.6.1, with our DFT code for the band gap and the permittivities, and pydefect 0.10.1 for the correction"}, "notes": ["Charges from +1 to −3 were calculated, in a supercell of 96 atoms whose images lie 9.9 Å apart. There, at one mean-value k-point, away from Γ, VASP relaxed 27 defect structures with PBEsol, and then, with r²SCAN, the best at each charge that the defect held. A relaxation stops, often at its first step in the second functional, once it is predicted to gain under 4 meV more in the first or 8 meV in the second, and that gain is counted. One that runs out of steps may have up to 50 meV left. The size correction (after Kumagai and Oba) uses a static permittivity of 14 to 22 by axis.", "The remaining notes are on the crystal's structure and ground state.", "r²SCAN puts Cu's and Ag's filled d levels too high, so such a compound's gap is typically 0.8 to 1.5 eV too narrow, and can close."], "caution": "Some of these results are doubtful; see the notes after them.", "values": {"stable_charges": null, "transition_levels": null}, "structure": {"cell": {"a": 9.583, "b": 11.667, "c": 4.97, "beta": 91.46}, "sites": [["Cu", "4e", 0, 0.1554, 0.25], ["In", "4e", 0, 0.6619, 0.25], ["W", "8f", 0.2412, 0.0883, 0.7474], ["O", "8f", 0.1187, 0.1877, 0.5963], ["O", "8f", 0.1292, 0.3178, 0.1024], ["O", "8f", 0.1454, 0.4474, 0.5618], ["O", "8f", 0.1419, 0.0502, 0.0563]], "relaxed_in": "r²SCAN", "starting_structure": "a measured one from the Crystallography Open Database"}, "ground_state": {"method": "r²SCAN", "program": "our DFT code", "energy_above_hull_meV_per_atom": 0, "magnetic_order": "none"}, "notes_on_the_results": {"notes": ["VASP then ran HSE06 on two of the defect's structures and on the perfect cell, with the atoms held. Those are the states that were stable in r²SCAN or might become so, and the hybrid hasn't tested any other charge. The valence-band top is the perfect cell's highest level, moved by r²SCAN's step from its k-point to the true top, and the gap of 1.7 eV is HSE06's by our DFT code. These values leave out spin–orbit coupling, which hardly changes the ground state's gap.", "Its levels in HSE06 aren't settled, since not every run finished soundly.", "Counting from the valence-band top, the study from r²SCAN's energies, in the same gap, has (0/−1) not settled; (−1/−2) not settled; (−2/−3) not settled. Not all of that study's levels are settled.", "These further numbers aren't settled. HSE06 has only a state at a charge of −3, and so no level."], "on_the_method": {"known_error": "This sort of defect wasn't checked systematically, but donors' levels deeper than 0.1 eV were 0.3 eV from measured ones on average, and anion vacancies' 0.5 eV."}}, "run_times": {"this_property": ["Our DFT code, r²SCAN single point (24 atoms, 36 k-points): 14 s on 4 vCPUs (AMD EPYC).", "Our DFT code, HSE06 single point with band energies (24 atoms, 54 k-points, bands at 4 k-points): 4.3 min on 16 vCPUs (AMD EPYC).", "Our DFT code, r²SCAN single point with band energies (24 atoms, 90 k-points, bands at 4 k-points): 10 s on 16 vCPUs (AMD EPYC).", "Our DFT code, r²SCAN DFPT Γ-point phonons, permittivity and Born charges with their ground state (24 atoms, 80 k-points, further k-points of its own for the field's response): 4.9 min on 16 vCPUs (AMD EPYC).", "pydefect, finite-size charge corrections, 29 runs: 2 s each on 4 vCPUs (Intel Xeon), summing to 58 s.", "Its runs, timed or not, include those on the perfect crystal, and the semilocal search for the defect's structures."]}}